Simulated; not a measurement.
{"title": "Selective deposition: Ru(EtCp)(dmpd) [(2,4-dimethylpentadienyl)(ethylcyclopentadienyl)ruthenium] on a layer of the inhibitor SiMe₂(NMe₂)₂ [bis(dimethylamino)dimethylsilane] on methylated amorphous SiO₂ (a model of SiOCH), with 2.8 Si–CH₃ and 1.4 OH per nm²", "layer": {"each_molecule_binds_by": "SiMe₂(NMe₂)₂ + H* → SiC₄H₁₂N* + C₂H₇N", "molecules_in_the_full_cell": 1, "molecules_per_nm2": 0.7, "note": "The layer is taken as given here, whether or not it would form and last at a process's temperature."}, "notation": "A star marks what is bound to the surface, and an inhibitor's group is written as its formula in square brackets.", "series": [{"series": "Selective deposition: Ru(EtCp)(dmpd) [(2,4-dimethylpentadienyl)(ethylcyclopentadienyl)ruthenium] on a layer of SiMe₂(NMe₂)₂ [bis(dimethylamino)dimethylsilane] on each surface", "what_changes": "the surface"}, {"series": "Selective deposition: each precursor on a layer of SiMe₂(NMe₂)₂ [bis(dimethylamino)dimethylsilane] on methylated amorphous SiO₂ (a model of SiOCH), with 2.8 Si–CH₃ and 1.4 OH per nm²", "what_changes": "the precursor"}, {"series": "Selective deposition: Ru(EtCp)(dmpd) [(2,4-dimethylpentadienyl)(ethylcyclopentadienyl)ruthenium] on a layer of each inhibitor on methylated amorphous SiO₂ (a model of SiOCH), with 2.8 Si–CH₃ and 1.4 OH per nm²", "what_changes": "the inhibitor"}], "method": {"slab": "The slab was cut from a glass that the learned potential PET-MAD-S 1.6 quenched from the melt, and that r²SCAN+rVV10 relaxed to zero stress. Its lower part is held, and the cut bonds there are capped with H or OH. That potential chose which silanols to condense, and CH₃ then took the place of four of the six OH that were left. One OH lies in the open, and the other is sheltered, on a Si that also bears a CH₃. r²SCAN+rVV10 relaxed that, and found none of a learned potential's annealed forms lower. Learned potentials proposed the layer's packing. For this record DFT relaxed all but the 34 held atoms of the slab's 126 (Si₃₀C₈H₃₁NO₅₆), in a periodic cell of 12.05 by 12.04 Å at 91° (1.45 nm²) that is 30 Å high.", "dft": "Plane-wave PAW DFT, with a cutoff of 540 eV (around which the plane waves fade out), the Γ point alone, Gaussian smearing of 0.01 eV and a dipole correction. Each gas is one molecule in a box, at the same cutoff. Structures were converged on r²SCAN+rVV10's own forces, to 0.05 eV/Å, or at worst 0.1, unless a doubt says otherwise, by our optimiser, in which a learned potential only chooses the next point. Each energy is then a single point with a search for lower electronic states, magnetic ones included. The values in HSE06-D3(BJ), optB88-vdW, rev-vdW-DF2 and ωB97M-V are such single points on r²SCAN+rVV10's structures, and not those methods' own minima or saddles.", "search": "The structures were proposed by the potential PET-MAD (PET-MAD-S 1.6, learned from r²SCAN without spin), with D3(BJ) added. For binding, the whole precursor was dropped on the layer from up to 32 starts, and the lowest were briefly annealed with the layer. A reaction's own start counts as bound too, unless the potential's way in to it has a hump that would hinder it. A lower start behind such a hump is noted, or listed as a reaction if it binds by over 1.8 eV. Each search's energies count from the lowest, in DFT, of a few forms of the layer alone, among them any lower one that it had itself made. These reactions were searched, unless a note says otherwise: the sort that is fastest on the clean face and up to two others, at the roomiest places that the layer leaves, and the likeliest of a few sorts of attack on the inhibitor. For each, the precursor was lowered into the layer from up to 32 starts, held with its bonds half made, and annealed. The lowest structures were climbed to saddles, or scanned along those bonds. Where the top was low, the precursor was also drawn back out by stages, to look for a higher point on its way in. DFT then converged the best path's top and its products, but didn't follow the path between them. A saddle has a negative curvature in DFT along the reacting bonds, and may have soft unstable motions besides. Where none was reached, the top is a structure that springs held, without the springs' energy, which can lie above or below the true saddle. Where the way in has a top too, the values are for the one whose free energy at 500 K is estimated to be higher, and each rate takes whichever is higher by its own method and temperature. A second learned potential also annealed some of the best structures, and its structure is used where DFT found that clearly lower. A lower pose or path, or another reaction altogether, may exist.", "states": "All of these are r²SCAN+rVV10's, unless a key names another method. An atom's number is its place in the cell, and a bonded neighbour is any atom within about 1.3 times the sum of the covalent radii, which at a saddle can be a mere contact. Energies count from the surface before the step, with any arriving gas far away. A slab's gap and edges are those of the whole thin slab at its k-points, surface states and underside included, so they aren't the material's own. The dipole is the whole cell's, and is positive where its positive end is on top. The room above a site is the mean distance to the inhibitors' nearest heavy atom from points 1.5, 3 and 4.5 Å above it, each counted up to 6 Å. Positions are those of the precursor and the atoms that hold it, with the vacuum along +z.", "rates": "Rates are by transition-state theory, from each named method's energies on r²SCAN+rVV10's structures, with a value for each temperature. The spread is the range of the methods' logarithms. rev-vdW-DF2 and optB88-vdW are close kin, so their agreement shows little. Gases are ideal, with their translation, rigid rotation, symmetry number and spin. Estimated vibrations come from a rule of ours, which turns a gas's rigid motions into soft vibrations and is fitted to calculated ones, so their prefactors are only typical ones. On 919 calculated states, most of them outside that fit, it misses the free energy's thermal part by 12% on average (about 13-fold in a rate at 280 °C), and by far more with bulky ligands, so it's shifted to match a like calculated state where there is one. For a bulky precursor that is bonded or reacting on an insulator's layer, that shift instead comes from fits of ours to how tightly its structure is held, made on about 4,000 calculated states. With each face left out in turn, they miss those states' thermal part by 5% on average (about threefold in a rate at 250 °C). They're less sure in the most crowded states, and at a top that is no saddle. Every site is taken to cover 0.2 nm², to match the calculated one, to ignore its neighbours and to trap each molecule that strikes it while it's empty. Desorption follows from that by detailed balance. “At once” marks a constant over kT/h, about 10¹³ s⁻¹, where this theory fails and no spread is given. A reaction's rate is how fast an unreacted site is converted for good, if that were its only reaction. A product can fall back until its by-product leaves, or until a further step uses it up, which is assumed to take a second. Only the time that a site spends unreacted is counted, so a rate can exceed that step's. The rate includes the wait for a molecule, so it can't exceed the collisions, and methods that all reach that limit may still differ on the barrier. Tunnelling, other conformers and a weakly bound molecule's free gliding are left out, so the spread isn't the whole error. These are single steps on an ideal face, and not rates of growth."}, "known_errors": ["This method's transition states missed our check against measurements: r²SCAN+rVV10 put 18 of 19, mostly of small molecules on silicon and metals, lower against the gas than experiments do, and was off by 0.38 eV on average (76% of their mean size, or 3.7 decades in a rate at 250 °C), and rev-vdW-DF2 by 0.30 eV (59%). A second check judged r²SCAN+rVV10's mean errors by pass marks that we fixed beforehand. Its measurements are mostly of small molecules, and its desorptions mostly of weakly bound ones, near 200 K. The 55 free-energy barriers to desorption from metals were 22% off, mostly too high, which passes, but is no better than guessing one value for all (rev-vdW-DF2 was 30% off, mostly too low, and misses). Without Au and Ag r²SCAN+rVV10's error is 32%, which would miss. The 31 on bare oxides and graphite were 18% off, which passes (rev-vdW-DF2 was 29% off, and misses). The 20 prefactors of desorption were 1.5 decades off, mostly too high, which only just passes, but is no better than guessing one value for all. The 16 free-energy barriers to a first reaction on metals were 26% off, mostly too low, which misses (rev-vdW-DF2 was 26% off, mostly too low, and misses). The 14 free-energy barriers to a layer's decomposition on metals were 51% off, mostly too high, which misses, and is no better than guessing one value for all (rev-vdW-DF2 was 50% off, and misses). The worst was four times too high, in a perfect layer that left its fragments no free site, and 3 more layers gave no value. The 10 chances that a precursor reacts at a collision were 4.2 decades off, too high in 8, which misses, and is no better than guessing one value for all (rev-vdW-DF2 was 4.0 decades off, too high in 8, and misses). About half of those references are our estimates from the dose that saturates a face, whereas the calculation is for its best site. The 12 chances that H₂ or CH₄ reacts at a collision with a metal were 1.6 decades off, too high in 12, which passes (rev-vdW-DF2 was 1.0 decades off, too high in 10, and passes). The 43 full layers' densities were 27% off, which misses. On metals the outcome was right for 42 of 43 molecules that react on heating, and 18 of 27 that leave whole, which misses. Another 5 of its slowest cases hadn't ended. No rate was checked for a precursor of Mo, Ru or Hf, on a native oxide, or for any precursor on a layer.", "The layer is one packing in a small periodic cell, on an ideal slab, and a missing molecule repeats in every cell. A real layer has a range of gaps, and boundaries and dirt, and can spread aside to make room. A co-reactant can also change it, as by hydrolysing a silane's remaining ligands. So these numbers don't say whether a real film grows. No barrier in a layer has been checked against a measurement.", "Forty cases on layers were searched again, from another seed and with twice the effort. In r²SCAN+rVV10, 76 bound states moved by 0.06 eV on average (5% of the binding), and three were lower by 0.2 to 0.9 eV. 126 reactions' tops moved by 0.15 eV (13% of their mean distance from the gas's level): 12 were lower by 0.2 to 1.3 eV, and 14 higher by 0.2 to 1.0. So the fastest rate at 250 °C moved over a hundredfold on 17 of 75 faces. Both searches share their potentials and their rules for sites, and can miss the same path.", "Outside the rates, energies are electronic ones, extrapolated to no smearing, with no zero-point, thermal or entropy terms and no spin–orbit coupling. They hold for this slab and coverage, and the slab's size wasn't varied for this case.", "These are calculated steps on ideal slabs, and no forecast of whether or where a film grows, even where the methods agree. A rule that we built on such steps called 22 of 50 published cases of selective deposition rightly (44%), where always saying “no selectivity” gets 25.", "The SiOCH slab may not be in its lowest form. "], "doubts": ["This is one patch of 1.5 nm² of one glass, whose sites differ from each other and from other patches'. It has strained small rings, and hollows about 5 Å deep. Its methyls are all on top, where a real low-k film also has them inside, and often pores."], "on_the_full_layer": {"the_layer_alone": {"room_above_the_roomiest_site_Å": 6.0, "gap_eV": {"r²SCAN+rVV10": 3.83, "HSE06-D3(BJ)": 4.71}, "band_edges_from_the_vacuum_eV": {"r²SCAN+rVV10": {"highest_filled": -5.03, "lowest_empty": -1.2}, "HSE06-D3(BJ)": {"highest_filled": -5.71, "lowest_empty": -1.0}}, "dipole_e_Å": 0.03}, "binding": {"value": {"quantity": "adsorption energy of the whole precursor, which is negative where it binds", "eV": {"r²SCAN+rVV10": -0.74, "HSE06-D3(BJ)": -0.83, "optB88-vdW": -0.97, "rev-vdW-DF2": -0.66, "ωB97M-V": -0.85}, "agreement": "The slab's 5 methods with dispersion agree on the sign, and span 0.31 eV, or 42% of r²SCAN+rVV10's value."}, "held_by": "no bond or hydrogen bond, going by distances", "shortest_distances_Å": {"its Ru to the face's H": 3.16}, "height_of_its_Ru_above_the_undisturbed_layer's_highest_heavy_atom_Å": 0.2, "bader_charge_of_the_bound_molecule_e": 0.02}, "reactions": [{"sort": "exchange of its dmpd with the face's O–H", "equation": "O–H* + Ru(EtCp)(dmpd) → O–Ru(EtCp)* + Hdmpd"}, {"sort": "an attack across the Si–O bond that anchors the inhibitor", "equation": "O–[C₄H₁₂NSi]* + Ru(EtCp)(dmpd) → O–Ru(EtCp)* + [C₄H₁₂NSi]dmpd", "outcome": "DFT converged a saddle, which in the learned potential leads from the whole precursor to the products.", "doubts": ["Its way in between the inhibitors wasn't followed all the way from the gas, and may have a higher point."], "values": [{"quantity": "energy of the saddle, from the layer and the gas apart", "eV": {"r²SCAN+rVV10": 2.58, "HSE06-D3(BJ)": 2.66, "optB88-vdW": 2.26, "rev-vdW-DF2": 2.61, "ωB97M-V": 2.59}, "agreement": "The slab's 5 methods with dispersion agree on the sign, and span 0.40 eV, or 16% of r²SCAN+rVV10's value."}, {"quantity": "barrier, from the bound precursor to the saddle", "eV": {"r²SCAN+rVV10": 3.31, "HSE06-D3(BJ)": 3.49, "optB88-vdW": 3.24, "rev-vdW-DF2": 3.27, "ωB97M-V": 3.44}, "agreement": "The slab's 5 methods with dispersion span 0.25 eV, or 8% of r²SCAN+rVV10's value."}, {"quantity": "reaction energy with all the products on the surface, from the layer and the gas apart", "eV": {"r²SCAN+rVV10": 0.88, "HSE06-D3(BJ)": 0.92, "optB88-vdW": 0.53, "rev-vdW-DF2": 0.92, "ωB97M-V": 0.87}, "agreement": "The slab's 5 methods with dispersion agree on the sign, and span 0.39 eV, or 44% of r²SCAN+rVV10's value."}, {"quantity": "reaction energy with its last product in the gas, from the layer and the gas apart", "eV": {"r²SCAN+rVV10": 2.95, "HSE06-D3(BJ)": 2.85, "optB88-vdW": 2.66, "rev-vdW-DF2": 2.77, "ωB97M-V": 2.84}, "agreement": "The slab's 5 methods with dispersion agree on the sign, and span 0.29 eV, or 10% of r²SCAN+rVV10's value."}], "states": [{"state": "the reaction's top", "energy_eV": 2.58, "lengths_Å": {"Si109–C144": 2.36, "Ru127–O106": 3.17, "Si109–O106": 1.84, "Ru127–C144": 3.53, "Ru127–C145": 2.96, "Ru127–C147": 2.2, "Ru127–C148": 2.15, "Ru127–C150": 2.15}, "height_of_its_Ru_above_the_undisturbed_layer's_highest_heavy_atom_Å": -0.1, "bonded_neighbours_Å": {"O106": "Si71 1.59, Si109 1.84", "Si109": "N119 1.80, O106 1.84, C110 1.88, C114 1.88, C144 2.36", "Ru127": "8 C at 2.09 to 2.23", "C144": "H152 1.08, H151 1.09, C145 1.39, Si109 2.36"}, "bader_charges_e": {"O106": -1.66, "Si109": 2.95, "Ru127": 0.71, "C144": -0.24}, "gap_eV": {"r²SCAN+rVV10": 1.7, "HSE06-D3(BJ)": 2.57}, "dipole_e_Å": 0.39}, {"state": "the products on the surface", "energy_eV": 0.88, "lengths_Å": {"Si109–C144": 1.9, "Ru127–O106": 2.09, "Si109–O106": 4.7, "Ru127–C144": 3.23, "Ru127–C145": 2.31, "Ru127–C147": 2.16, "Ru127–C148": 2.17, "Ru127–C150": 2.12}, "height_of_its_Ru_above_the_undisturbed_layer's_highest_heavy_atom_Å": -0.7, "bonded_neighbours_Å": {"O106": "Si71 1.57, Ru127 2.09", "Si109": "N119 1.73, C110 1.86, C114 1.88, C144 1.90", "Ru127": "O106 2.09, 9 C at 2.12 to 2.31", "C144": "H151 1.09, H152 1.09, C145 1.50, Si109 1.90"}, "bader_charges_e": {"O106": -1.49, "Si109": 3.0, "Ru127": 0.95, "C144": -0.65}, "gap_eV": {"r²SCAN+rVV10": 2.91, "HSE06-D3(BJ)": 3.99}, "dipole_e_Å": 0.52}, {"state": "the surface without what leaves", "energy_eV": 2.95, "lengths_Å": {"Ru127–O106": 1.92}, "height_of_its_Ru_above_the_undisturbed_layer's_highest_heavy_atom_Å": -1.5, "bonded_neighbours_Å": {"O106": "Si71 1.60, Ru127 1.92", "Ru127": "O106 1.92, C133 2.10, C132 2.10, C134 2.11, C128 2.13, C129 2.13"}, "bader_charges_e": {"O106": -1.47, "Ru127": 0.73}, "gap_eV": {"r²SCAN+rVV10": 2.37, "HSE06-D3(BJ)": 3.63}, "dipole_e_Å": 0.17}]}], "not_searched": ["The clean face's reaction O–H* + Ru(EtCp)(dmpd) → O–Ru(dmpd)* + EtCpH wasn't searched here."], "rates": {"celsius": [150, 250, 350], "gas_pressure_Pa": 10, "log10_collisions_with_a_site_per_second": [4.2, 4.1, 4.1], "the_whole_molecule": {"vibrations": "estimated", "entropy_of_adsorption_J_per_mol_K_at_250_C_and_1_bar": -210, "desorption": {"log10_prefactor_per_second_at_250_C": 18.9, "arrhenius_activation_energy_eV_at_250_C": {"r²SCAN+rVV10": 0.62, "optB88-vdW": 0.86, "HSE06-D3(BJ)": 0.71, "ωB97M-V": 0.73}, "log10_rate_constant_per_second": {"r²SCAN+rVV10": [11.5, 12.9, "at once"], "rev-vdW-DF2": [12.4, "at once", "at once"], "optB88-vdW": [8.6, 10.6, 11.9], "HSE06-D3(BJ)": [10.4, 12.0, 13.1], "ωB97M-V": [10.1, 11.8, 12.9], "spread": [3.8, null, null]}}, "log10_share_of_sites_taken_if_it_did_not_react": {"r²SCAN+rVV10": [-7.3, -8.8, -9.8], "rev-vdW-DF2": [-8.2, -9.5, -10.4], "optB88-vdW": [-4.4, -6.5, -7.8], "HSE06-D3(BJ)": [-6.2, -7.9, -9.0], "ωB97M-V": [-5.9, -7.7, -8.8], "spread": [3.8, 3.0, 2.6]}}, "reactions": [{"equation": "O–H* + Ru(EtCp)(dmpd) → O–Ru(EtCp)* + Hdmpd"}, {"equation": "O–[C₄H₁₂NSi]* + Ru(EtCp)(dmpd) → O–Ru(EtCp)* + [C₄H₁₂NSi]dmpd, where the inhibitor's group is in square brackets", "vibrations": "estimated", "over_its_transition_state_from_the_bound_molecule": {"log10_prefactor_per_second_at_250_C": 12.9, "log10_rate_constant_per_second": {"r²SCAN+rVV10": [-26.3, -18.8, -13.7], "rev-vdW-DF2": [-25.8, -18.4, -13.4], "optB88-vdW": [-25.4, -18.1, -13.1], "HSE06-D3(BJ)": [-28.4, -20.5, -15.1], "ωB97M-V": [-27.8, -20.0, -14.7], "spread": [3.0, 2.4, 2.0]}}, "log10_rate_per_site_per_second_if_it_were_the_only_reaction": {"r²SCAN+rVV10": [-33.6, -27.6, -23.5], "rev-vdW-DF2": [-34.0, -27.9, -23.8], "optB88-vdW": [-29.8, -24.5, -20.9], "HSE06-D3(BJ)": [-34.5, -28.4, -24.1], "ωB97M-V": [-33.8, -27.7, -23.6], "spread": [4.7, 3.9, 3.2]}}]}}, "run_times": ["annealing of the layer with the learned potential PET-MAD and D3(BJ) (126 atoms): 526 s on 16 vCPUs (AMD EPYC).", "search for the precursor's poses on the layer with the learned potential PET-MAD and D3(BJ) (161 atoms): 932 s on 16 vCPUs (AMD EPYC).", "search for the precursor's reaction in the layer with the learned potential PET-MAD and D3(BJ), 2 runs (161 atoms): 2,981 to 3,793 s each on 16 vCPUs (AMD EPYC, Intel Xeon).", "r²SCAN+rVV10 relaxation of a molecule in the DFT code, with the learned potential PET-MAD choosing the steps, 2 runs (35 to 36 atoms): 44 to 67 s each on 16 vCPUs (AMD EPYC, Intel Xeon).", "r²SCAN+rVV10 single point of a molecule in the DFT code, with a search for lower electronic states, 2 runs (35 to 36 atoms): 50 to 54 s each on 16 vCPUs (AMD EPYC).", "r²SCAN+rVV10 relaxation, with the learned potential PET-MAD choosing the steps, 10 runs (125 to 161 atoms): 27 to 418 s each on 16 vCPUs (AMD EPYC, Intel Xeon).", "anneals by molecular dynamics, and relaxations with a learned potential, and not DFT, 3 runs (161 atoms): 120 to 185 s each on one shared H100.", "r²SCAN+rVV10 single point, with a search for lower electronic states, 10 runs (125 to 161 atoms): 75 to 452 s each on 16 vCPUs (AMD EPYC, Intel Xeon).", "r²SCAN+rVV10 search for a saddle in the DFT code, with the learned potential PET-MAD choosing the steps, 3 runs (161 atoms): 131 to 259 s each on 16 vCPUs (AMD EPYC, Intel Xeon).", "r²SCAN+rVV10 held relaxation, with the learned potential PET-MAD choosing the steps (161 atoms): 116 s on 16 vCPUs (Intel Xeon).", "r²SCAN+rVV10 relaxation of a molecule in the DFT code, with the learned potential PET-MAD choosing the steps (19 atoms): 43 s on 8 vCPUs (AMD EPYC).", "r²SCAN+rVV10 single point of a molecule in the DFT code, with a search for lower electronic states (19 atoms): 53 s on 8 vCPUs (AMD EPYC).", "rev-vdW-DF2 single point, with a search for lower electronic states, 2 runs (126 to 142 atoms): 98 to 128 s each on 16 vCPUs (AMD EPYC, Intel Xeon).", "optB88-vdW single point, with a search for lower electronic states, 2 runs (126 to 142 atoms): 48 to 63 s each on 16 vCPUs (AMD EPYC).", "HSE06-D3(BJ) single point, with a search for lower electronic states (126 atoms): 15 s on one H200.", "ωB97M-V single point, with a search for lower electronic states (126 atoms): 25 s on one H200.", "rev-vdW-DF2 single point of a molecule in the DFT code, with a search for lower electronic states, 2 runs (35 to 36 atoms): 26 to 39 s each on 16 vCPUs (AMD EPYC, Intel Xeon).", "optB88-vdW single point of a molecule in the DFT code, with a search for lower electronic states, 2 runs (35 to 36 atoms): 29 to 31 s each on 16 vCPUs (AMD EPYC).", "HSE06-D3(BJ) single point of a molecule in the DFT code, with a search for lower electronic states (35 atoms): 14 s on one H100.", "ωB97M-V single point of a molecule in the DFT code, with a search for lower electronic states (35 atoms): 19 s on one H200.", "rev-vdW-DF2 single point of a molecule in the DFT code, with a search for lower electronic states (19 atoms): 24 s on 8 vCPUs (AMD EPYC).", "optB88-vdW single point of a molecule in the DFT code, with a search for lower electronic states (19 atoms): 23 s on 8 vCPUs (AMD EPYC).", "HSE06-D3(BJ) single point of a molecule in the DFT code, with a search for lower electronic states (19 atoms): 54 s on 8 vCPUs (Intel Xeon).", "ωB97M-V single point of a molecule in the DFT code, with a search for lower electronic states (19 atoms): 111 s on 8 vCPUs (AMD EPYC).", "HSE06-D3(BJ) single point of a molecule in the DFT code, with a search for lower electronic states (36 atoms): 81 s on 16 vCPUs (Intel Xeon).", "ωB97M-V single point of a molecule in the DFT code, with a search for lower electronic states (36 atoms): 265 s on 16 vCPUs (Intel Xeon).", "rev-vdW-DF2 single points on 8 structures in the DFT code, with a search for lower electronic states (161 atoms): 533 s on 16 vCPUs (Intel Xeon).", "optB88-vdW single points on 8 structures in the DFT code, with a search for lower electronic states (161 atoms): 441 s on 16 vCPUs (AMD EPYC).", "HSE06-D3(BJ) single points on 8 structures in the DFT code, with a search for lower electronic states (161 atoms): 3,080 s on 16 vCPUs (Intel Xeon).", "a run of the DFT code that needed more memory, 2 runs (142 to 161 atoms): 618 to 1,564 s each on 16 vCPUs (AMD EPYC).", "ωB97M-V single points on 8 structures in the DFT code, with a search for lower electronic states (161 atoms): 6,014 s on 32 vCPUs (Intel Xeon).", "HSE06-D3(BJ) single point, with a search for lower electronic states (142 atoms): 278 s on 16 vCPUs (AMD EPYC).", "ωB97M-V single point, with a search for lower electronic states (142 atoms): 582 s on 32 vCPUs (AMD EPYC)."]}